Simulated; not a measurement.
{"formula": "MoO3", "space_group": "P2_1/m", "property": "core-level binding energy in X-ray photoemission", "of": {"line": "Mo 3d5/2"}, "method": {"name": "HSE06 without the valence electrons' spin–orbit coupling, with a core electron taken out of one atom in a supercell of 64 atoms, and the valence electrons relaxed (ΔSCF)", "program": "dft", "known_error": "In our tests without moments, this calculation in HSE06 put 15 measured lines of elements past Ti too low by 0.4 to 2.8 eV, so only differences between one element's crystals should be set against measurements."}, "notes": ["The hole leaves the supercell charged. The DFT code adds 0.45 eV for its periodic images, with the electrons' permittivity of 4.1 to 5.8 that it gives in r²SCAN.", "Counted from the valence band's top, an energy tells as much of that top as of the atom's charge, and a spectrum that is counted from the Fermi level would lie higher.", "The energies are the calculation's own, with no measured line to set their scale. In the supercell, the DFT code's search for a lower state of the electrons was off. Satellites, vibrations and surfaces are left out.", "The remaining notes are on the crystal's structure and ground state.", "The gap in r²SCAN+rVV10 is typically 20 to 30% too narrow, by our tests."], "caution": "The crystal's structure or ground state is in some doubt; see the notes after the results.", "values": {"binding_energy_from_the_valence_band_top_eV": 228.75, "counted_from": "the valence band's top"}, "structure": {"cell": {"a": 3.906, "b": 3.677, "c": 7.076, "beta": 103.56}, "sites": [["Mo", "2e", 0.1672, 0.25, 0.2102], ["O", "2e", 0.2275, 0.25, 0.4517], ["O", "2e", 0.5961, 0.25, 0.1778], ["O", "2e", 0.9438, 0.25, 0.8674]], "relaxed_in": "r²SCAN+rVV10", "starting_structure": "a calculated one from the Materials Project"}, "ground_state": {"method": "r²SCAN+rVV10", "program": "dft", "energy_above_hull_meV_per_atom": 24, "magnetic_order": "none"}, "notes_on_the_results": {"notes": ["The same calculation in plain r²SCAN gives 230.50 eV. Part of that difference is the core's own, and alike in all of the element's crystals.", "The remaining notes are on the crystal's structure and ground state.", "The crystal lies 24 meV per atom above another structure of this formula, in space group P2_1/c."]}, "run_times": {"this_property": ["HSE06 single point (8 atoms, 64 k-points): 9 s on 16 vCPUs (AMD EPYC).", "r²SCAN DFPT permittivity and Born charges with their ground state (8 atoms, 196 k-points, further k-points of its own for the field's response): 6 s on 16 vCPUs (AMD EPYC).", "pydefect, image-charge correction: 2 s on 4 vCPUs (AMD EPYC).", "HSE06 ΔSCF core-level binding energy from a ground state and a spin-polarised core-hole run (64 atoms, 8 k-points): 31 min on 16 vCPUs (AMD EPYC).", "r²SCAN+rVV10 single point (8 atoms, 64 k-points): 7 s on 4 vCPUs (AMD EPYC).", "r²SCAN single point (8 atoms, 64 k-points): 6 s on 4 vCPUs (AMD EPYC).", "r²SCAN ΔSCF core-level binding energy from a ground state and a spin-polarised core-hole run (64 atoms, 8 k-points): 70 s on 16 vCPUs (AMD EPYC).", "Together these used 8.7 vCPU-hours."]}}